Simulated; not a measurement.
{"material": "Fm-3m VN(100) on Pnma Co₂Si(001)", "family": "joints between two conductors", "design": {"substrate": "Co2Si", "film": "VN", "fit": 1}, "method": "One abrupt interface between two stoichiometric slabs in vacuum, at 0 K, with the film strained to the substrate. Indices are on the axes of each space group's standard setting. Each crystal was relaxed beforehand in r²SCAN+rVV10 in VASP. The learned potential PET-MAD ranked its faces and endings, and with D3 chose the arrangement, and but for magnetic metals and some other magnets set the film's thinning and inner displacements and each slab's far face, which DFT holds as they are. r²SCAN+rVV10 in our DFT code (PAW, 480 eV, dipole correction) relaxed up to 6 Å on each side of the interface, and the same atoms of each slab alone, for up to three pairs of endings. The values are those of the pair with the highest work of separation less the cost of its two cuts, which is the potential's less what the bare slabs gain in DFT.", "check_against_measurements": {"summary": "The works were compared with published values for 30 pairs. The 6 pairs of solid elements, whose values rest on estimated surface energies, were 0.27 J/m² off (root mean square), but the 24 of a metal on a carbide, nitride or boride, mostly measured as liquid drops and then raised by 28% (the median by which the solid metals' calculated surface energies exceed their liquids' measured surface tensions), were 1.3 J/m² too high on average, and their differences hardly beat predicting none (1.15 against 1.26 J/m²). The work functions of 41 faces, nearly all of elements, were 0.31 eV off, and 0.11 eV too low on average. Works between other compounds, and the distance, are unchecked. About a fifth of the library was added after this comparison: most of its magnets, ordered alloys and semimetals, every crystal of over 24 atoms, and those with Pr, Nd or a noble gas.", "properties": {"work of separation": {"bar": "missed, with an error in a change of 1.18 J/m², against a bar of 0.45 and 1.44 for predicting no change", "least_change_taken_as_resolved": "1.45 J/m²"}, "contact potential": {"bar": "missed, with an error in a change of 0.41 eV, against a bar of 0.30 and 0.82 for predicting no change", "least_change_taken_as_resolved": "0.45 eV"}}}, "warnings": ["Co₂Si is taken to have no magnetic order, and so has no spin here, whether or not r²SCAN would give it a moment.", "VN is taken to have no magnetic order, and so has no spin here, whether or not r²SCAN would give it a moment.", "Nothing tests how far the two crystals would react in time, or whether this interface could be grown. Other faces, endings or oxygen contents can give very different values."], "substrate": {"formula": "Co2Si", "space_group": "Pnma", "lattice_lengths_A": [4.798, 3.659, 6.982], "face": "(001)", "cells_in_the_ending": 1, "outer_planes_before_relaxing": "CoSi, Co at 1.1 Å, Co at 1.5 Å, CoSi at 2.4 Å", "on_the_relaxed_bare_face": "each element's outermost atom lies at a depth of 0.0 Å for Co and 0.2 Å for Si", "bare_work_function_eV": 4.78}, "film": {"formula": "VN", "space_group": "Fm-3m", "lattice_lengths_A": [4.099, 4.099, 4.099], "face": "(100)", "cells_in_the_ending": 1, "outer_planes_before_relaxing": "VN, VN at 2.0 Å", "on_the_relaxed_bare_face": "each element's outermost atom lies at a depth of 0.0 Å for N and 0.3 Å for V", "note": "The lattice lengths are the unstrained crystal's, and the bare levels the strained film's.", "bare_work_function_eV": 3.64}, "fit": "8 cells of VN(100) on 4 of Co₂Si(001), with [01-1] along [1-10], in 70.2 Å² and 192 atoms; the film is strained by +4.2% and +0.2% in the plane and −1.0% along its normal", "values": {"work_of_separation_J_per_m2": 2.47, "shortest_distance_across_A": 1.85, "contact_potential_eV": -1.14}, "standard_errors": {}, "definitions": {"work_of_separation_J_per_m2": "The energy to part the interface into two relaxed slabs, with the film still strained.", "shortest_distance_across_A": "The shortest distance between an atom of the substrate and one of the film.", "contact_potential_eV": "The film's work function less the substrate's, on the bare faces that join."}, "search": ["the learned potential PET-MAD, with D3's dispersion, relaxed 32 placings, and has a work of separation of 2.70 J/m² for this one", "Co₂Si ends, before relaxing and in one cell of its face, in CoSi, Co at 1.1 Å, Co at 1.5 Å, CoSi at 2.4 Å", "VN ends, before relaxing and in one cell of its face, in VN, VN at 2.0 Å"], "other_endings": [], "bonding": "shortest distance across 1.85 Å (N–Co, the film's atom first); contacts within 1.17 times their covalent radii and 0.7 Å of both atoms' shortest: N–Co 7.1 per nm² at 1.85–2.04 Å, V–Co 10.0 per nm² at 2.40–3.08 Å, V–Si 7.1 per nm² at 2.53–3.04 Å", "structure": {"cell_A": [[3.659, 4.798, 0.0], [-10.978, 4.798, 0.0], [0.0, 0.0, 38.4]], "symbols": "Co Si Co Co Si Co Co Si Co Co Si Co Co Si Co Co Si Co Co Si Co Co Si Co Co Si Co Co Si Co Co Si Co Co Si Co Co Si Co Co Si Co Co Si Co Co Si Co Co Si Co Co Si Co Co Si Co Co Si Co Co Si Co Co Si Co Co Si Co Co Si Co Co Si Co Co Si Co Co Si Co Co Si Co Co Si Co Co Si Co Co Si Co Co Si Co V N V N V N V N V N V N V N V N V N V N V N V N V N V N V N V N V N V N V N V N V N V N V N V N V N V N V N V N V N V N V N V N V N V N V N V N V N V N V N V N V N V N V N V N V N V N V N V N", "substrate_atoms": 96, "positions_from_the_learned_potential_A": [[-6.4, 6.2, 6.77], [-6.41, 8.53, 6.93], [-4.58, 4.98, 7.69], [-4.58, 7.41, 8.04], [-6.41, 6.3, 8.96], [-6.4, 8.77, 9.22], [-4.58, 5.61, 10.06], [-4.57, 8.12, 10.34], [-6.4, 7.02, 11.16], [-10.06, 4.62, 11.59], [-4.57, 5.75, 12.36], [-4.57, 8.02, 12.64], [-6.4, 6.37, 13.55], [-6.4, 8.64, 13.84], [-4.58, 4.98, 14.59], [-4.59, 7.38, 15.05], [-6.43, 6.27, 15.85], [-6.42, 8.77, 16.15], [-4.59, 5.62, 16.92], [-4.6, 8.11, 17.32], [-6.44, 6.96, 18.18], [-10.08, 4.6, 18.57], [-4.57, 5.73, 19.09], [-4.63, 7.94, 19.68], [-2.75, 6.2, 6.77], [-6.41, 3.73, 6.93], [-0.92, 4.98, 7.69], [-4.58, 2.61, 8.04], [-2.75, 6.3, 8.96], [-6.4, 3.97, 9.22], [-0.92, 5.61, 10.06], [-4.57, 3.32, 10.34], [-2.74, 7.02, 11.16], [-6.4, 4.62, 11.59], [-0.91, 5.75, 12.36], [-4.57, 3.22, 12.64], [-2.74, 6.37, 13.55], [-6.4, 3.84, 13.84], [-0.91, 4.98, 14.59], [-4.57, 2.59, 15.04], [-2.75, 6.27, 15.83], [-6.42, 3.97, 16.12], [-0.9, 5.62, 16.93], [-4.58, 3.34, 17.32], [-2.76, 6.98, 18.13], [-6.46, 4.54, 18.5], [-0.89, 5.89, 19.09], [-4.56, 3.32, 19.72], [0.91, 1.4, 6.77], [0.91, 3.73, 6.93], [-8.24, 4.98, 7.69], [-8.24, 7.41, 8.04], [0.91, 1.5, 8.96], [0.91, 3.97, 9.22], [-8.24, 5.61, 10.06], [-8.23, 8.12, 10.34], [0.92, 2.22, 11.16], [0.91, 4.62, 11.59], [-8.23, 5.75, 12.36], [-8.23, 8.02, 12.64], [0.91, 1.57, 13.55], [0.91, 3.84, 13.84], [-8.24, 4.98, 14.61], [-8.24, 7.39, 15.06], [0.92, 1.46, 15.84], [0.94, 3.98, 16.13], [-8.25, 5.61, 16.98], [-8.22, 8.16, 17.41], [0.94, 2.22, 18.16], [1.0, 4.63, 18.54], [-8.24, 5.79, 19.2], [-8.28, 8.04, 19.85], [-2.75, 1.4, 6.77], [-2.75, 3.73, 6.93], [2.74, 4.98, 7.69], [-0.92, 2.61, 8.04], [-2.75, 1.5, 8.96], [-2.75, 3.97, 9.22], [-0.92, 0.81, 10.06], [-0.91, 3.32, 10.34], [-2.74, 2.22, 11.16], [-2.74, 4.62, 11.59], [-0.91, 0.95, 12.36], [-0.91, 3.22, 12.64], [-2.74, 1.57, 13.55], [-2.74, 3.84, 13.84], [2.75, 4.98, 14.6], [-0.9, 2.59, 15.05], [-2.72, 1.47, 15.83], [-2.74, 3.98, 16.1], [-0.9, 0.84, 16.98], [-0.89, 3.34, 17.29], [-2.73, 2.23, 18.12], [-2.71, 4.58, 18.46], [-0.94, 1.16, 19.17], [-0.85, 3.46, 19.66], [-0.52, 3.94, 31.4], [1.54, 4.24, 31.63], [-0.28, 1.85, 29.6], [-0.51, 3.95, 29.52], [-0.52, 3.95, 27.51], [-0.29, 1.85, 27.51], [-0.15, 1.73, 25.53], [-0.59, 3.85, 25.51], [-0.53, 4.03, 23.53], [-0.33, 1.81, 23.5], [-0.26, 1.77, 21.57], [-0.57, 3.87, 21.48], [-2.35, 1.54, 31.4], [-0.29, 1.85, 31.63], [1.55, 4.25, 29.6], [-2.34, 1.55, 29.52], [-2.35, 1.55, 27.51], [1.54, 4.25, 27.51], [1.38, 4.35, 25.49], [-2.31, 1.61, 25.53], [-2.46, 1.37, 23.53], [1.56, 4.19, 23.43], [1.32, 4.4, 21.48], [-2.42, 1.54, 21.59], [-2.81, 5.74, 31.4], [-0.75, 6.04, 31.63], [-2.57, 3.65, 29.6], [-2.8, 5.75, 29.52], [-2.81, 5.75, 27.51], [-2.58, 3.65, 27.51], [-2.68, 3.79, 25.52], [-2.77, 5.82, 25.53], [-2.73, 5.61, 23.5], [-2.59, 3.59, 23.48], [-2.61, 3.71, 21.51], [-2.76, 5.75, 21.54], [-4.64, 3.34, 31.4], [-2.58, 3.64, 31.63], [-0.74, 6.05, 29.6], [-4.63, 3.35, 29.52], [-4.64, 3.35, 27.51], [-0.75, 6.05, 27.51], [-0.6, 5.89, 25.55], [-4.62, 3.27, 25.53], [-4.7, 3.51, 23.57], [-0.78, 6.11, 23.54], [-0.8, 5.93, 21.6], [-4.62, 3.37, 21.55], [-5.1, 7.54, 31.4], [-6.69, 3.05, 31.63], [-4.86, 5.45, 29.6], [-5.09, 7.55, 29.52], [-5.1, 7.54, 27.51], [-4.87, 5.45, 27.51], [-4.81, 5.36, 25.52], [-5.03, 7.59, 25.51], [-5.15, 7.75, 23.51], [-4.78, 5.58, 23.52], [-4.68, 5.4, 21.57], [-5.0, 7.66, 21.48], [-6.93, 5.14, 31.4], [-4.86, 5.44, 31.63], [-6.69, 3.05, 29.6], [-6.92, 5.15, 29.52], [-6.93, 5.15, 27.51], [-6.7, 3.05, 27.51], [-6.6, 3.24, 25.51], [-6.94, 5.24, 25.53], [-6.71, 5.11, 23.55], [-6.69, 3.08, 23.47], [-6.61, 3.38, 21.5], [-6.81, 5.24, 21.52], [-7.38, 9.34, 31.4], [-8.98, 4.84, 31.63], [-7.14, 7.25, 29.6], [-7.37, 9.35, 29.52], [-7.38, 9.34, 27.51], [-7.16, 7.24, 27.51], [-7.03, 7.43, 25.52], [-7.46, 9.34, 25.45], [-7.27, 9.3, 23.38], [-7.14, 7.24, 23.46], [-6.86, 7.16, 21.54], [-7.43, 9.25, 21.36], [-9.21, 6.94, 31.4], [-7.15, 7.24, 31.63], [-8.97, 4.85, 29.6], [-9.2, 6.95, 29.52], [-9.21, 6.94, 27.51], [-8.99, 4.85, 27.51], [-9.1, 4.97, 25.55], [-9.17, 7.02, 25.48], [-9.3, 6.85, 23.39], [-8.89, 4.93, 23.47], [-9.18, 4.91, 21.48], [-9.27, 6.98, 21.4]], "relaxed_positions_A": [[-6.4, 6.2, 6.77], [-6.41, 8.53, 6.93], [-4.58, 4.98, 7.69], [-4.58, 7.41, 8.04], [-6.41, 6.3, 8.96], [-6.4, 8.77, 9.22], [-4.58, 5.61, 10.06], [-4.57, 8.12, 10.34], [-6.4, 7.02, 11.16], [-10.06, 4.62, 11.59], [-4.57, 5.75, 12.36], [-4.57, 8.02, 12.64], [-6.4, 6.37, 13.55], [-6.4, 8.64, 13.84], [-4.57, 4.99, 14.6], [-4.59, 7.4, 15.06], [-6.42, 6.27, 15.86], [-6.41, 8.76, 16.15], [-4.59, 5.61, 16.96], [-4.61, 8.12, 17.38], [-6.43, 6.94, 18.22], [-10.12, 4.59, 18.59], [-4.58, 5.71, 19.13], [-4.65, 7.91, 19.74], [-2.75, 6.2, 6.77], [-6.41, 3.73, 6.93], [-0.92, 4.98, 7.69], [-4.58, 2.61, 8.04], [-2.75, 6.3, 8.96], [-6.4, 3.97, 9.22], [-0.92, 5.61, 10.06], [-4.57, 3.32, 10.34], [-2.74, 7.02, 11.16], [-6.4, 4.62, 11.59], [-0.91, 5.75, 12.36], [-4.57, 3.22, 12.64], [-2.74, 6.37, 13.55], [-6.4, 3.84, 13.84], [-0.91, 4.99, 14.61], [-4.57, 2.6, 15.06], [-2.75, 6.27, 15.85], [-6.42, 3.96, 16.13], [-0.92, 5.63, 16.96], [-4.59, 3.34, 17.35], [-2.76, 6.95, 18.17], [-6.46, 4.52, 18.52], [-0.88, 5.86, 19.15], [-4.55, 3.31, 19.73], [0.91, 1.4, 6.77], [0.91, 3.73, 6.93], [-8.24, 4.98, 7.69], [-8.24, 7.41, 8.04], [0.91, 1.5, 8.96], [0.91, 3.97, 9.22], [-8.24, 5.61, 10.06], [-8.23, 8.12, 10.34], [0.92, 2.22, 11.16], [0.91, 4.62, 11.59], [-8.23, 5.75, 12.36], [-8.23, 8.02, 12.64], [0.91, 1.57, 13.55], [0.91, 3.84, 13.84], [-8.24, 5.0, 14.62], [-8.23, 7.4, 15.07], [0.93, 1.46, 15.85], [0.94, 3.97, 16.15], [-8.24, 5.6, 17.0], [-8.22, 8.15, 17.43], [0.95, 2.2, 18.19], [1.01, 4.62, 18.58], [-8.23, 5.74, 19.22], [-8.26, 8.03, 19.88], [-2.75, 1.4, 6.77], [-2.75, 3.73, 6.93], [2.74, 4.98, 7.69], [-0.92, 2.61, 8.04], [-2.75, 1.5, 8.96], [-2.75, 3.97, 9.22], [-0.92, 0.81, 10.06], [-0.91, 3.32, 10.34], [-2.74, 2.22, 11.16], [-2.74, 4.62, 11.59], [-0.91, 0.95, 12.36], [-0.91, 3.22, 12.64], [-2.74, 1.57, 13.55], [-2.74, 3.84, 13.84], [2.74, 4.99, 14.62], [-0.9, 2.6, 15.07], [-2.73, 1.46, 15.85], [-2.74, 3.97, 16.13], [-0.89, 0.84, 17.0], [-0.88, 3.35, 17.35], [-2.74, 2.21, 18.15], [-2.7, 4.58, 18.51], [-0.94, 1.16, 19.2], [-0.86, 3.41, 19.68], [-0.46, 4.0, 31.46], [1.6, 4.3, 31.68], [-0.22, 1.91, 29.66], [-0.45, 4.01, 29.58], [-0.46, 4.0, 27.56], [-0.24, 1.9, 27.56], [-0.11, 1.73, 25.62], [-0.56, 3.86, 25.54], [-0.62, 4.06, 23.54], [-0.21, 1.94, 23.54], [-0.19, 1.75, 21.6], [-0.56, 3.93, 21.48], [-2.29, 1.6, 31.46], [-0.23, 1.9, 31.68], [1.6, 4.31, 29.66], [-2.28, 1.61, 29.58], [-2.29, 1.6, 27.56], [1.59, 4.3, 27.56], [1.37, 4.39, 25.56], [-2.26, 1.65, 25.56], [-2.13, 1.4, 23.55], [1.48, 4.19, 23.48], [1.35, 4.43, 21.46], [-2.39, 1.57, 21.65], [-2.75, 5.8, 31.46], [-0.69, 6.1, 31.68], [-2.51, 3.71, 29.66], [-2.74, 5.81, 29.58], [-2.75, 5.8, 27.56], [-2.52, 3.7, 27.56], [-2.65, 3.78, 25.55], [-2.75, 5.83, 25.6], [-2.68, 5.63, 23.62], [-2.57, 3.59, 23.49], [-2.61, 3.74, 21.47], [-2.72, 5.8, 21.61], [-4.58, 3.4, 31.46], [-2.52, 3.7, 31.68], [-0.68, 6.11, 29.66], [-4.57, 3.41, 29.58], [-4.58, 3.4, 27.56], [-0.69, 6.1, 27.56], [-0.53, 5.88, 25.58], [-4.58, 3.3, 25.59], [-4.58, 3.51, 23.63], [-0.69, 6.14, 23.62], [-0.84, 6.04, 21.69], [-4.62, 3.4, 21.57], [-5.04, 7.6, 31.46], [-6.64, 3.1, 31.68], [-4.8, 5.51, 29.66], [-5.03, 7.61, 29.58], [-5.04, 7.6, 27.56], [-4.81, 5.5, 27.56], [-4.79, 5.36, 25.54], [-4.95, 7.62, 25.55], [-4.93, 7.9, 23.57], [-4.81, 5.57, 23.58], [-4.61, 5.44, 21.64], [-4.96, 7.71, 21.56], [-6.87, 5.2, 31.46], [-4.81, 5.5, 31.68], [-6.63, 3.11, 29.66], [-6.86, 5.21, 29.58], [-6.87, 5.2, 27.56], [-6.64, 3.1, 27.56], [-6.55, 3.31, 25.59], [-6.89, 5.3, 25.56], [-6.87, 5.22, 23.55], [-6.61, 3.13, 23.53], [-6.59, 3.46, 21.55], [-6.77, 5.31, 21.52], [-7.33, 9.4, 31.46], [-8.92, 4.9, 31.68], [-7.09, 7.31, 29.66], [-7.32, 9.4, 29.58], [-7.33, 9.4, 27.56], [-7.1, 7.3, 27.56], [-6.96, 7.53, 25.59], [-7.37, 9.39, 25.48], [-7.55, 9.47, 23.36], [-7.08, 7.35, 23.51], [-6.82, 7.18, 21.58], [-7.46, 9.22, 21.34], [-9.15, 7.0, 31.46], [-7.09, 7.3, 31.68], [-8.92, 4.91, 29.66], [-9.14, 7.01, 29.58], [-9.16, 7.0, 27.56], [-8.93, 4.9, 27.56], [-8.98, 4.97, 25.6], [-9.13, 7.04, 25.53], [-9.11, 6.92, 23.36], [-8.97, 4.98, 23.48], [-9.26, 5.01, 21.48], [-9.17, 7.04, 21.35]], "largest_force_eV_per_A": 0.077}, "notes_on_the_results": {"warnings": ["Co₂Si relaxed to a volume 6% under that of the measured structure from which it started."]}, "run_times": ["structure search with the learned potential PET-MAD and D3 (192 atoms): 439 s on 16 vCPUs (AMD EPYC).", "r²SCAN+rVV10 relaxation of a slab in our DFT code, 4 runs (96 to 192 atoms): 121 to 2,484 s each on 16 vCPUs (AMD EPYC).", "r²SCAN+rVV10 single point of a slab in our DFT code (192 atoms): 574 s on 60 vCPUs (Intel Xeon).", "r²SCAN+rVV10 single point of a slab in our DFT code, 2 runs (96 atoms): 81 to 197 s each on 16 vCPUs (AMD EPYC)."]}